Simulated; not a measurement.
{"formula": "NaAg2Cl4", "space_group": "Imma", "property": "Bader charges", "method": {"name": "r²SCAN+rVV10, with Bader's analysis of the density", "program": "our DFT code", "known_error": "In our tests on over 100 crystals, our DFT code's and VASP's mean charges of an element differed by 0.01 e in the median, and by about 0.3 e at most, in perchlorates, where our DFT code's match a calculation with all the electrons."}, "notes": ["Sites are numbered by element in the order of the structure's list, and are given only where an element's atoms differ by 0.05 e or more.", "A Bader charge is not an oxidation state: in a salt it's usually smaller, and in an alloy it also counts how the atoms share the space.", "Our own script averages the atoms' charges, and gives any maximum of the density on a bond between two like atoms of a non-metal or metalloid to those atoms.", "Electrons between the atoms, as in an electride, count as an atom's unless the density has a maximum there."], "caution": "The crystal's structure or ground state is in some doubt; see the notes after the results.", "values": {"mean_charges_e": {"Na": 0.87, "Ag": 0.74, "Cl": -0.59}, "charges_of_unlike_sites_e": {"Cl1": -0.55, "Cl2": -0.63}, "mean_basin_volumes_Å3": {"Na": 8.6, "Ag": 17.9, "Cl": 26.9}}, "structure": {"cell": {"a": 7.884, "b": 8.525, "c": 9.034}, "sites": [["Na", "4a", 0, 0, 0], ["Ag", "4c", 0.25, 0.25, 0.25], ["Ag", "4e", 0, 0.25, 0.695], ["Cl", "8h", 0, 0.041, 0.2924], ["Cl", "8i", 0.2178, 0.25, -0.0413]], "relaxed_in": "r²SCAN+rVV10", "starting_structure": "a calculated one from the Alexandria database"}, "ground_state": {"method": "r²SCAN+rVV10", "program": "our DFT code", "energy_above_hull_meV_per_atom": 25, "magnetic_order": "none"}, "notes_on_the_results": {"notes": ["The remaining notes are on the crystal's structure and ground state.", "The crystal's relaxation moved far from the starting structure.", "By the formula's charges, there are holes on its Ag or its anions, which r²SCAN+rVV10 may spread too far. So the real crystal may have moments or a gap, as most other salts with such holes do in our calculations."]}, "run_times": {"this_property": ["Our DFT code, r²SCAN+rVV10 single point with Bader charges (14 atoms, 288 k-points): 22 s on 16 vCPUs (Intel Xeon)."]}}